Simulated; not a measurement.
{"formula": "V4Cr2Ga3N3", "space_group": "C2/c", "property": "electric field gradients and quadrupole couplings", "method": {"name": "r²SCAN", "program": "dft", "known_error": "In our tests on 74 crystals, none a known magnet or with a U, 83 quadrupole couplings lay typically 10% from the measured ones, but small ones can be far off, and in four salts with nearly degenerate d orbitals Fe's Mössbauer splittings were mostly 1.6 to 3 times too large."}, "notes": ["The gradients are for atoms at rest. Vzz is the tensor's principal value of largest size. A coupling is the size of eQVzz/h, for the isotope's tabulated quadrupole moment Q (Stone, IAEA, INDC(NDS)-0833, 2021). A site's number counts its element's sites in the structure's order.", "The gradients are those of the magnetic state, whose order, uneven filling of the orbitals or slight distortion can give a site a gradient or an asymmetry that the structure's symmetry forbids. Where it makes a site's atoms differ, the largest is given. An NQR line leaves out the hyperfine field of that order, which would split it.", "The remaining notes are on the crystal's structure and ground state.", "r²SCAN can give a metal moments that are too large, or that the real one lacks, and can choose the wrong order."], "structure": {"cell": {"a": 8.72, "b": 5.021, "c": 13.114, "beta": 102.83}, "sites": [["V", "8f", 0.1108, 0.0856, 0.0833], ["V", "8f", 0.2235, 0.0827, 0.4165], ["Cr", "8f", 0.0529, 0.4161, 0.9077], ["Ga", "4e", 0, 0.9235, 0.25], ["Ga", "8f", 0.1696, 0.4135, 0.2497], ["N", "4c", 0.25, 0.25, 0], ["N", "8f", 0.0827, 0.2522, 0.4999]], "relaxed_in": "r²SCAN", "starting_structure": "a calculated one from the Open Quantum Materials Database"}, "values": {"sites": {"V1": {"Vzz_1e21_V_per_m2": 0.26, "asymmetry": 0.32, "isotope": "51V", "quadrupole_coupling_size_MHz": 0.332, "highest_NQR_line_MHz": 0.07}, "V2": {"Vzz_1e21_V_per_m2": 0.26, "asymmetry": 0.44, "isotope": "51V", "quadrupole_coupling_size_MHz": 0.321, "highest_NQR_line_MHz": 0.067}, "Cr": {"Vzz_1e21_V_per_m2": -0.92, "asymmetry": 0.47, "isotope": "53Cr", "quadrupole_coupling_size_MHz": 3.34, "highest_NQR_line_MHz": 1.73}, "Ga1": {"Vzz_1e21_V_per_m2": -13.3, "asymmetry": 0.05, "Vzz_axis": "at 40° to its shortest bond (to Cr)", "isotope": "69Ga", "quadrupole_coupling_size_MHz": 55.0, "highest_NQR_line_MHz": 27.5}, "Ga2": {"Vzz_1e21_V_per_m2": -13.2, "asymmetry": 0.04, "Vzz_axis": "at 40° to its shortest bond (to Cr)", "isotope": "69Ga", "quadrupole_coupling_size_MHz": 54.7, "highest_NQR_line_MHz": 27.4}, "N1": {"Vzz_1e21_V_per_m2": 1.62, "asymmetry": 0.04, "isotope": "14N", "quadrupole_coupling_size_MHz": 0.802, "highest_NQR_line_MHz": 0.61}, "N2": {"Vzz_1e21_V_per_m2": -0.96, "asymmetry": 0.09, "isotope": "14N", "quadrupole_coupling_size_MHz": 0.476, "highest_NQR_line_MHz": 0.368}}}, "ground_state": {"method": "r²SCAN", "program": "dft", "energy_above_hull_meV_per_atom": 57, "magnetic_order": "ferrimagnetic"}, "notes_on_the_results": {"notes": ["By Löwdin's projections, Ga1's p orbital along the axis of Vzz holds 1.04 electrons, and the two across it 0.67 each on average; Ga2's p orbital along the axis of Vzz holds 1.04 electrons, and the two across it 0.67 each on average. These counts move charge from anions to cations, so they compare only between sites with like neighbours, and to about 0.03 electron. In our tests such counts followed large changes of a gradient, but not always those of about 10%.", "At V1, V2, Cr, N1 and N2, a coarser mesh of k-points may change the gradient by up to a quarter, or by 0.04 × 10²¹ V/m² where it is small."]}, "run_times": {"this_property": ["r²SCAN single point with electric field gradients, 2 runs (24 atoms, spin-polarised): 3.0 min (300 k-points) and 3.1 min (735 k-points) on 16 vCPUs.", "r²SCAN single point (24 atoms, 300 k-points, spin-polarised): 3.1 min on 16 vCPUs (Intel Xeon).", "Together these used 2.4 vCPU-hours."]}}